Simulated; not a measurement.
{"formula": "Zr3ON", "space_group": "R-3", "property": "surface energy and work function", "of": {"face": "(0 0 0 1)", "termination": "O, with 3 Zr at 1.25 Å beneath it as cut"}, "method": {"name": "r²SCAN on a slab", "program": "dft", "known_error": "In our r²SCAN tests, work functions were 0.2 eV too low on average and up to 0.7 (37 faces of 16 crystals), and five elements' mean surface energies within 21% of measurement; compounds' are untested."}, "notes": ["The surface stress is rough: in our test on one face of a metal, it went from 0.8 to 1.9 N/m with the mesh and the thickness.", "The cut parts a slightly buckled plane of atoms, and a face that ends in the whole plane can have very different values.", "The cut breaks 32.7 Zr–Zr (3.26 to 3.27 Å) and 21.8 Zr–O (2.33 Å) bonds per nm², for the two new faces together.", "The slab is bare and stoichiometric. A learned potential (PET-OMat) chose its cut and starting positions, from which r²SCAN relaxed it. A reconstruction may have been missed, and no other thickness was tried."], "values": {"surface_energy_J_per_m2": 1.79, "work_function_eV": 4.15, "tensile_surface_stress_averaged_over_directions_N_per_m": 0.5, "outer_atoms_move_out_from_slab_middle_A": {"O": -0.32}}, "structure": {"cell": {"a": 5.642, "c": 15.699}, "sites": [["Zr", "18f", 0.0034, 0.3406, 0.4183], ["O", "6c", 0, 0, 0.3386], ["N", "6c", 0, 0, 0.1629]], "relaxed_in": "r²SCAN", "starting_structure": "a calculated one from the Alexandria database", "slab": {"atoms": 30, "thickness_A": 15.7, "surface_cell": {"a": 5.64, "b": 5.64, "gamma": 120.0}}}, "ground_state": {"method": "r²SCAN", "program": "dft", "energy_above_hull_meV_per_atom": 38, "magnetic_order": "none"}, "run_times": {"this_property": ["The learned potential PET-OMat, first guess at the structure, which DFT may not use (10 atoms): 12 s on 4 vCPUs (Intel Xeon).", "The learned potential PET-OMat, screening and relaxations of candidate slabs, 3 runs (at most 112 atoms): from 32 s (1 face) to 3.4 min (14 faces) on 16 vCPUs, summing to 4.6 min.", "r²SCAN relaxation in a fixed cell (30 atoms, 49 k-points, cell with vacuum, 5 steps): 2.0 min on 4 vCPUs (Intel Xeon Platinum 8124M).", "r²SCAN relaxation in a fixed cell, 3 runs (cell with vacuum): from 77 s (30 atoms, 42 k-points, 6 steps) to 2.6 min (70 atoms, 21 k-points, 6 steps) on 16 vCPUs, summing to 5.4 min.", "r²SCAN single point, 2 runs: 97 s (10 atoms, 1,260 k-points) and 1.8 min (30 atoms, 100 k-points, cell with vacuum) on 4 vCPUs (Intel Xeon).", "r²SCAN single point, 5 runs: from 26 s (10 atoms, 1,600 k-points) to 2.9 min (70 atoms, 40 k-points, cell with vacuum) on 16 vCPUs, summing to 6.4 min.", "Together these used 4.7 vCPU-hours.", "These runs were for 4 cuts of its faces together."]}}